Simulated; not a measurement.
{"material": "amorphous Si₀.₈Sm₀.₂O₁.₉ on 4H-SiC", "family": "amorphous insulators on GaN and silicon carbide", "design": {"channel": "4H-SiC", "host": "Si", "guest": "Sm", "share": 0.2, "nitrogen": 0}, "what": "one cell of amorphous Si₀.₈Sm₀.₂O₁.₉", "formula": "Sm8O76Si32", "method": "Quenched from the melt with the learned potential PET-MAD, which also gave the vibrations, and relaxed with its cell in r²SCAN (our DFT code). The gap with vibrations is from one snapshot, so its difference from the gap at rest is noisy. A gap is at Γ. It passes over one filled level for every 20 anions, and up to as many empty ones that are spread over fewer than ten atoms. The optical permittivity is from r²SCAN in VASP.", "check_against_measurements": {"summary": "Barriers for holes were compared with 18 photoemission values from three groups, mostly of simple oxides on GaN. A change of insulator within one group's values was 0.63 eV off, against 1.03 eV for predicting no change, but among the metal oxides alone it was hardly better than predicting no change. Barriers for electrons failed the same check (1.6 eV off, no better than no change), and oxynitrides, the interface's own dipole and the other properties are unchecked.", "properties": {"barrier for holes": {"bar": "missed, with an error in a change of 0.63 eV, where 0.5 was allowed and predicting no change gives 1.03", "least_change_taken_as_resolved": "0.65 eV"}}, "failed": {"barrier for electrons": "an error in a change of 1.63 eV, against a bar of 0.50 and 1.60 for predicting no change"}}, "known_limit": "Against 12 measured cases on GaN and SiC, ten of this method's conduction edges were within about 0.8 eV, as often high as low. MgO's was about 3 eV too low, and that of an oxide of Al and Ti 1.5 eV too high. So a change in the barrier for electrons between insulators was no better than predicting none. Where our DFT code holds a lanthanide's 4f shell in the core, it uses pslibrary's PAW files with an added f projector. That projector was set by agreement with VASP, so a repeat in VASP isn't wholly independent.", "caveats": ["The learned potential treated Sm as Y. DFT has Sm with its 4f shell in the core, so the edges leave out any 4f levels.", "By our own rule, a cell is partly crystallised if its cations' strongest Bragg peak is over half a perfect crystal's. Glassy ones have 0.15 to 0.4 of it, and some lie between.", "The hybrid's gaps of these glasses can miss those of real films by about 2 eV either way. Silica's is 9.9 eV against a measured 8.9 (Afanas'ev and Stesmans, 2000), and MgO's barriers on GaN are 2.3 eV for holes and 0.1 for electrons, against a measured 1.2 and 2.8 (Supardan and colleagues, 2019)."], "quench_ps": 13.8, "partly_crystallised": false, "density_g_cm3": 3.093, "optical_permittivity_zz": 2.395, "gap_ev": {"r2scan": 5.207, "hse06": 6.247, "dielectric_dependent_pbe0": 8.653, "dielectric_dependent_pbe0_with_vibrations": 8.221}, "cations": {"Si": {"anions_around": 4.0, "median_bond_angstrom": 1.627}, "Sm": {"anions_around": 6.5, "median_bond_angstrom": 2.381}}, "largest_force_left_ev_angstrom": 0.051, "structure_from_learned_potential": {"lattice_angstrom": [[12.094, 0.0, 0.0], [0.0, 12.094, 0.0], [0.0, 0.0, 12.094]], "sites_fractional": [["O", 0.2469, 0.5431, 0.0905], ["O", 0.7853, 0.6454, 0.7435], ["O", 0.4717, 0.5502, 0.0989], ["O", 0.1546, 0.3703, 0.3033], ["Si", 0.2524, 0.2973, 0.5703], ["O", 0.6235, 0.8678, 0.4276], ["O", 0.4403, 0.1106, 0.7883], ["Si", 0.9099, 0.1751, 0.0111], ["Sm", 0.8534, 0.4753, 0.055], ["Si", 0.3171, 0.6688, 0.3412], ["O", 0.0361, 0.0368, 0.6681], ["Si", 0.6144, 0.8937, 0.1045], ["Si", 0.219, 0.444, 0.3905], ["O", 0.3752, 0.8446, 0.5571], ["Si", 0.6507, 0.7663, 0.5118], ["O", 0.766, 0.7793, 0.2975], ["Si", 0.8682, 0.7333, 0.797], ["Sm", 0.6827, 0.3086, 0.2389], ["Si", 0.5008, 0.2172, 0.8443], ["Si", 0.7325, 0.6523, 0.3196], ["O", 0.9358, 0.8598, 0.0992], ["O", 0.7125, 0.4201, 0.3859], ["O", 0.903, 0.3049, 0.0398], ["O", 0.7602, 0.8102, 0.5711], ["Si", 0.078, 0.9412, 0.5839], ["Si", 0.2889, 0.8249, 0.8956], ["O", 0.8654, 0.3662, 0.2529], ["O", 0.6319, 0.6168, 0.2373], ["O", 0.8413, 0.5746, 0.3228], ["O", 0.3334, 0.7544, 0.0011], ["O", 0.0852, 0.5937, 0.9446], ["Si", 0.1073, 0.6712, 0.8382], ["O", 0.5918, 0.3352, 0.542], ["O", 0.1807, 0.6115, 0.7452], ["O", 0.3196, 0.9527, 0.9248], ["O", 0.3112, 0.9283, 0.1364], ["Sm", 0.3307, 0.5018, 0.7376], ["Si", 0.6694, 0.1175, 0.0181], ["O", 0.9567, 0.1359, 0.4916], ["O", 0.2213, 0.7225, 0.4131], ["O", 0.3425, 0.7288, 0.2237], ["O", 0.8262, 0.0246, 0.6214], ["O", 0.9685, 0.8643, 0.5618], ["O", 0.4352, 0.6766, 0.4153], ["O", 0.0727, 0.1411, 0.3135], ["Si", 0.422, 0.719, 0.544], ["O", 0.3926, 0.2801, 0.8957], ["O", 0.8549, 0.7385, 0.9286], ["O", 0.1912, 0.2616, 0.9955], ["O", 0.8513, 0.8575, 0.7524], ["O", 0.2133, 0.1433, 0.818], ["O", 0.3572, 0.135, 0.0556], ["Sm", 0.0318, 0.3005, 0.1981], ["Si", 0.2906, 0.0182, 0.0391], ["O", 0.9962, 0.7029, 0.7704], ["O", 0.126, 0.0054, 0.4752], ["Sm", 0.9612, 0.9953, 0.2556], ["O", 0.1397, 0.5021, 0.4833], ["O", 0.5572, 0.2975, 0.7579], ["O", 0.6175, 0.9926, 0.0162], ["O", 0.3353, 0.6378, 0.6039], ["Si", 0.3619, 0.4949, 0.041], ["Si", 0.3275, 0.2611, 0.0114], ["O", 0.9549, 0.1253, 0.1279], ["Si", 0.573, 0.5103, 0.1761], ["O", 0.3625, 0.5092, 0.9101], ["O", 0.3626, 0.3643, 0.0858], ["O", 0.1609, 0.7887, 0.8816], ["O", 0.1685, 0.849, 0.629], ["O", 0.5312, 0.4218, 0.2698], ["O", 0.6326, 0.9406, 0.2269], ["O", 0.2029, 0.3794, 0.6633], ["O", 0.3312, 0.212, 0.6357], ["O", 0.0072, 0.1596, 0.9155], ["Si", 0.9912, 0.7542, 0.181], ["Si", 0.805, 0.5096, 0.7608], ["Si", 0.3003, 0.8779, 0.6607], ["Si", 0.3715, 0.8062, 0.1205], ["O", 0.7961, 0.1171, 0.9694], ["O", 0.148, 0.2282, 0.5148], ["Si", 0.1382, 0.1529, 0.9297], ["Sm", 0.0073, 0.3729, 0.6075], ["O", 0.8078, 0.9871, 0.3424], ["Si", 0.5882, 0.387, 0.6641], ["O", 0.3086, 0.3664, 0.468], ["Si", 0.838, 0.7768, 0.0519], ["O", 0.6763, 0.4452, 0.1172], ["O", 0.3404, 0.8126, 0.7711], ["O", 0.9229, 0.2299, 0.6809], ["Si", 0.3181, 0.1216, 0.7345], ["Sm", 0.1507, 0.6599, 0.5611], ["O", 0.0348, 0.4745, 0.1144], ["Si", 0.1181, 0.5697, 0.074], ["O", 0.7025, 0.4481, 0.699], ["O", 0.4891, 0.4787, 0.649], ["O", 0.59, 0.1855, 0.9352], ["O", 0.9265, 0.4127, 0.4583], ["O", 0.9215, 0.4836, 0.703], ["O", 0.7128, 0.8092, 0.071], ["O", 0.3007, 0.5352, 0.3309], ["Si", 0.0827, 0.1322, 0.4448], ["O", 0.1624, 0.0523, 0.0182], ["O", 0.6685, 0.1689, 0.139], ["O", 0.5017, 0.8251, 0.1044], ["Si", 0.7101, 0.9005, 0.3279], ["Si", 0.8428, 0.4436, 0.365], ["Si", 0.849, 0.8927, 0.6241], ["O", 0.6748, 0.6495, 0.4444], ["O", 0.8081, 0.49, 0.892], ["O", 0.0082, 0.8213, 0.2907], ["Sm", 0.5465, 0.4729, 0.4474], ["O", 0.0983, 0.687, 0.1404], ["O", 0.5488, 0.7294, 0.59], ["O", 0.2927, 0.0078, 0.6727], ["O", 0.8837, 0.6736, 0.1308], ["Si", 0.9287, 0.114, 0.624]]}, "structure_after_r2scan": {"lattice_angstrom": [[11.616, -0.394, 0.198], [-0.394, 12.245, 0.449], [0.198, 0.449, 12.557]], "sites_fractional": [["O", 0.2536, 0.5454, 0.0768], ["O", 0.7847, 0.6259, 0.7239], ["O", 0.4774, 0.5713, 0.0952], ["O", 0.1871, 0.3905, 0.3151], ["Si", 0.2608, 0.3052, 0.5848], ["O", 0.6449, 0.8613, 0.4072], ["O", 0.4355, 0.1175, 0.805], ["Si", 0.8943, 0.1882, 0.033], ["Sm", 0.8629, 0.4775, 0.014], ["Si", 0.2915, 0.6972, 0.3579], ["O", 0.0285, 0.0278, 0.6866], ["Si", 0.618, 0.8808, 0.1093], ["Si", 0.2333, 0.4589, 0.4083], ["O", 0.3776, 0.8647, 0.5849], ["Si", 0.6512, 0.761, 0.4982], ["O", 0.7937, 0.7682, 0.2962], ["Si", 0.848, 0.7082, 0.7996], ["Sm", 0.676, 0.3088, 0.199], ["Si", 0.5187, 0.2179, 0.8437], ["Si", 0.7403, 0.6454, 0.3231], ["O", 0.9371, 0.8259, 0.0257], ["O", 0.7008, 0.3878, 0.3712], ["O", 0.8284, 0.2985, 0.0409], ["O", 0.757, 0.7995, 0.5678], ["Si", 0.0783, 0.938, 0.6111], ["Si", 0.2868, 0.8337, 0.9132], ["O", 0.8562, 0.387, 0.2275], ["O", 0.6383, 0.6102, 0.2441], ["O", 0.8419, 0.5633, 0.3421], ["O", 0.3414, 0.7766, 0.0183], ["O", 0.0658, 0.5777, 0.9472], ["Si", 0.1026, 0.6671, 0.8475], ["O", 0.5757, 0.3273, 0.5425], ["O", 0.1792, 0.6153, 0.7598], ["O", 0.2932, 0.9636, 0.9329], ["O", 0.3087, 0.9427, 0.1376], ["Sm", 0.3419, 0.5101, 0.7382], ["Si", 0.6562, 0.1032, 0.0273], ["O", 0.9626, 0.1372, 0.5132], ["O", 0.177, 0.7172, 0.4242], ["O", 0.2969, 0.7429, 0.2332], ["O", 0.8153, 0.0068, 0.6323], ["O", 0.9663, 0.8576, 0.5865], ["O", 0.404, 0.7531, 0.4141], ["O", 0.0943, 0.146, 0.3386], ["Si", 0.4069, 0.7464, 0.5433], ["O", 0.4232, 0.2964, 0.8917], ["O", 0.8069, 0.6773, 0.9246], ["O", 0.2065, 0.2789, 0.9817], ["O", 0.8215, 0.8318, 0.7607], ["O", 0.2027, 0.1495, 0.8298], ["O", 0.3623, 0.1461, 0.0446], ["Sm", 0.0335, 0.3182, 0.2465], ["Si", 0.2845, 0.0305, 0.0398], ["O", 0.9867, 0.7012, 0.7881], ["O", 0.1353, 0.0092, 0.5048], ["Sm", 0.0076, 0.0117, 0.24], ["O", 0.1353, 0.4898, 0.4927], ["O", 0.589, 0.2897, 0.7513], ["O", 0.5967, 0.979, 0.022], ["O", 0.3237, 0.6472, 0.5987], ["Si", 0.3757, 0.5069, 0.0319], ["Si", 0.3448, 0.2747, 0.001], ["O", 0.9585, 0.1649, 0.1462], ["Si", 0.5768, 0.5209, 0.1672], ["O", 0.3822, 0.5276, 0.9058], ["O", 0.3802, 0.3743, 0.0722], ["O", 0.1595, 0.7752, 0.9001], ["O", 0.1655, 0.8479, 0.6585], ["O", 0.5254, 0.4197, 0.2495], ["O", 0.6885, 0.9297, 0.2048], ["O", 0.2037, 0.3806, 0.668], ["O", 0.3362, 0.2202, 0.6509], ["O", 0.9987, 0.1908, 0.9392], ["Si", 0.9902, 0.7528, 0.1313], ["Si", 0.8307, 0.5018, 0.7203], ["Si", 0.3001, 0.8879, 0.6861], ["Si", 0.3602, 0.8192, 0.1377], ["O", 0.7963, 0.0921, 0.0109], ["O", 0.1591, 0.2331, 0.5249], ["Si", 0.1336, 0.1718, 0.9412], ["Sm", 0.9947, 0.3542, 0.5824], ["O", 0.8507, 0.9743, 0.3361], ["Si", 0.6012, 0.3811, 0.6522], ["O", 0.3264, 0.3827, 0.4834], ["Si", 0.8176, 0.7471, 0.0295], ["O", 0.6768, 0.4725, 0.0941], ["O", 0.3471, 0.8285, 0.7946], ["O", 0.9098, 0.213, 0.6906], ["Si", 0.3126, 0.1276, 0.7503], ["Sm", 0.1131, 0.6423, 0.5833], ["O", 0.04, 0.4531, 0.1104], ["Si", 0.1193, 0.5592, 0.068], ["O", 0.7367, 0.4313, 0.6546], ["O", 0.5091, 0.4756, 0.656], ["O", 0.6083, 0.1741, 0.9267], ["O", 0.9337, 0.3726, 0.4122], ["O", 0.9499, 0.5132, 0.6439], ["O", 0.6955, 0.7925, 0.0542], ["O", 0.3195, 0.5651, 0.3648], ["Si", 0.0936, 0.1307, 0.4659], ["O", 0.1518, 0.0707, 0.0355], ["O", 0.6241, 0.1548, 0.1358], ["O", 0.4968, 0.8236, 0.1552], ["Si", 0.7466, 0.8895, 0.3145], ["Si", 0.8328, 0.4286, 0.3466], ["Si", 0.8359, 0.8773, 0.6357], ["O", 0.668, 0.6451, 0.4403], ["O", 0.8531, 0.4609, 0.8407], ["O", 0.0211, 0.8379, 0.215], ["Sm", 0.5311, 0.4543, 0.4305], ["O", 0.0934, 0.6726, 0.1207], ["O", 0.5395, 0.7343, 0.5751], ["O", 0.2844, 0.0152, 0.6958], ["O", 0.8685, 0.6633, 0.1245], ["Si", 0.9214, 0.1009, 0.6399]]}, "run_times": ["r²SCAN and HSE06 on the channel's crystal in our DFT code (8 atoms): 8 s on 16 vCPUs (Intel Xeon).", "melt, quench and vibrations of the glass with PET-MAD, 6 runs (116 atoms): 2,537 to 2,732 s each on 4 vCPUs (AMD EPYC).", "r²SCAN relaxation of the glass in our DFT code, 6 runs (116 atoms): 136 to 487 s each on 16 vCPUs (AMD EPYC, Intel Xeon).", "levels of the glass in our DFT code, once with HSE06 and twice with dielectric-dependent PBE0, 6 runs (116 atoms): 236 to 790 s each on 16 vCPUs (AMD EPYC, Intel Xeon).", "melt and quench of the insulator on the channel with PET-MAD, 10 runs (296 atoms): 778 to 2,028 s each on 16 vCPUs (AMD EPYC, Intel Xeon).", "r²SCAN relaxation of the stack in our DFT code, 10 runs (392 atoms): 199 to 335 s each on 16 vCPUs (AMD EPYC, Intel Xeon)."]}